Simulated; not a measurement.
{"formula": "Cd2B2O5", "space_group": "P-1", "property": "band gap under pressure", "method": {"name": "r²SCAN, from cells of slightly less and more volume with the shape and atoms relaxed, at 0 K", "program": "dft", "known_error": "In our tests of r²SCAN on nine mostly stiff crystals without moments, the gap's dE/d ln V was on average 1.0 eV from the measured one and its dE/dP 7 meV per GPa, though a soft crystal's error per GPa can be many times that."}, "notes": ["The remaining notes are on the crystal's structure and ground state.", "The gap in r²SCAN is typically 20 to 30% too narrow, by our tests."], "values": {"gap_slope_with_pressure_meV_per_GPa": 40.7, "gap_slope_with_log_volume_eV": -4.13, "least_direct_gap_slope_with_log_volume_eV": -4.24, "hydrostatic_bulk_modulus_GPa": 101}, "structure": {"cell": {"a": 3.45, "b": 6.372, "c": 9.965, "alpha": 105.72, "beta": 90.78, "gamma": 91.82}, "sites": [["Cd", "2i", 0.2257, 0.3473, 0.0924], ["Cd", "2i", 0.2495, 0.7764, 0.6255], ["B", "2i", 0.3227, 0.8745, 0.1813], ["B", "2i", 0.3284, 0.3274, 0.656], ["O", "2i", 0.2007, 0.0802, 0.1981], ["O", "2i", 0.2569, 0.2922, 0.5177], ["O", "2i", 0.2713, 0.705, 0.0645], ["O", "2i", 0.2737, 0.524, 0.7495], ["O", "2i", 0.4767, 0.1527, 0.6999]], "relaxed_in": "r²SCAN", "starting_structure": "a measured one from the Crystallography Open Database"}, "ground_state": {"method": "r²SCAN", "program": "dft", "energy_above_hull_meV_per_atom": 0, "band_gap_eV": 3.17, "magnetic_order": "none"}, "notes_on_the_results": {"notes": ["With 2% less and more volume (steps of 0.02 in ln V), and the shape and atoms relaxed, the pressure changes by +2.07 and −1.98 GPa, which is a bulk modulus of 101 GPa. Each 1% of volume changes a by 0.45%, b by 0.45% and c by 0.14%, and the angles too.", "The r²SCAN gap changes by +80 meV when squeezed and by −85 meV when stretched, so dE/d ln V is −4.13 eV and dE/dP is 40.7 meV per GPa.", "The least direct gap changes by +82 meV when squeezed and by −87 meV when stretched, so its dE/d ln V is −4.24 eV and its dE/dP is 41.8 meV per GPa."]}, "run_times": {"this_property": ["r²SCAN relaxation in a fixed cell, 11 runs (18 atoms, 180 k-points): from 18 s (2 steps) to 39 s (6 steps) on 16 vCPUs (AMD EPYC), summing to 4.9 min.", "r²SCAN single point with band energies, 3 runs (18 atoms, 48 k-points, bands at 53 k-points): 9 to 11 s each on 16 vCPUs (AMD EPYC), summing to 30 s.", "Together these used 86 vCPU-minutes."]}}